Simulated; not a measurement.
{"formula": "CsPd2Bi", "space_group": "Pmmn", "property": "optical response and colour of a metal", "method": {"name": "r²SCAN+rVV10", "program": "dft", "known_error": "In our tests on 21 metals, its reflectance near 633 nm missed the measured one by 4 percentage points in the median, but by 19 to 28 in copper, TiN and AuAl₂, and in an earlier test by 38 in VN."}, "notes": ["The spectrum is that of independent particles, without local fields or spin–orbit coupling. The free electrons' damping isn't calculated, but taken as 0.1 eV. The transitions between bands are smeared by 0.1 eV, and their lifetimes, which would smooth peaks and dips, are left out.", "A reflectance is a flat surface's at normal incidence, and the colour is that of its mirror reflection in daylight. They and ε are means over polarisations. The film is free-standing and has that mean ε, and the sunlight is AM1.5G. The sphere is far smaller than the wavelength, and a value for a range is a mean over photon energy. The dip is the lowest clear local minimum from 390 to 750 nm, and its place is only rough.", "The lowest plasmon is taken as the first energy at which ε₁ rises through zero with an ε₂ under 2, or under 5 if that zero is sharp. The strongest peak of energy loss can lie far higher. Over 8 eV ε₁ often grazes zero, so the plasmon can be many eV wide, and another zero could have counted. Its energy hasn't been tested against measurement."], "structure": {"origin_choice": 2, "cell": {"a": 4.736, "b": 7.347, "c": 6.895}, "sites": [["Cs", "2a", 0.25, 0.25, 0.1179], ["Pd", "4e", 0.25, 0.0616, 0.5848], ["Bi", "2b", 0.25, 0.75, 0.368]], "relaxed_in": "r²SCAN+rVV10", "starting_structure": "a calculated one from the Alexandria database"}, "values": {"unscreened_plasma_energy_of_free_electrons_eV": 3.99, "least_unscreened_plasma_energy_over_polarisations_eV": 0.67, "polarisation_of_plasmon_and_onset": "along a", "lowest_plasmon_eV": 17.67, "interband_onset_eV": null, "reflectance_percent": {"450 nm": 41, "550 nm": 35, "633 nm": 37, "650 nm": 38}, "permittivity_at_633_nm": {"ε1": 3.5, "ε2": 5.6}, "dip_in_reflectance": {"wavelength_nm": 550, "reflectance_percent": 35}, "interband_ε2": {"0.5 eV": 8.9, "0.75 eV": 8.6, "1 eV": 8.5, "1.25 eV": 6.1, "1.5 eV": 4.2, "2 eV": 5.6, "3 eV": 7.0, "5 eV": 4.8}, "colour_CIELAB": {"L*": 67, "a*": 3, "b*": -4, "C*": 5}, "sunlight_absorbed_by_an_opaque_piece_percent": 55, "daylight_through_a_10_nm_film_percent": 53, "width_of_hyperbolic_range_eV": 1.47, "absorption_of_a_small_sphere_in_water_um2_per_um3": {"400 to 700 nm": 24, "700 to 1350 nm": 8.9}, "mean_interband_ε2_from_800_to_2500_nm": 7.2}, "ground_state": {"method": "r²SCAN+rVV10", "program": "dft", "energy_above_hull_meV_per_atom": 35, "magnetic_order": "none"}, "notes_on_the_results": {"notes": ["The free electrons' plasma energy is 3.99 eV (5.3 along a, 4.4 along b and 0.7 along c). The plasmon is given for light polarised along a, where the crystal conducts best. That polarisation's ε₁ first rises through zero at 2.51 eV, but with an ε₂ of 6.0 that is too damped to count as a plasmon. The lowest zero that is sharp, or has little loss, is the plasmon at 17.67 eV.", "Up to 8 eV, the mean ε₂ of the transitions between bands has a local peak of 8.5 at 2.6 eV. For light polarised along a, the ε₂ of the transitions between bands is already over 1 at 0.3 eV, the lowest energy that is looked at, so no onset is given. A clear window, in which it stays under 1 just above the plasmon, is looked for only where the plasmon lies under 5 eV.", "At 633 nm, by axis, ε is −3.2 + 5.4i along a, 4.2 + 9.7i along b and 9.6 + 1.8i along c. Depending on the polarisation, it reflects 49% along a, 36% along b and 27% along c, a contrast of 23 points by the unrounded values.", "The absorption of a small sphere of it in water has no strong, clear peak between 0.5 and 5 eV, but rises to 65 μm² per μm³ by 5 eV. The sphere's plasmon needs ε₁ near −3.5 and a small ε₂.", "From 0.32 eV to 1.79 eV the crystal is hyperbolic: ε₁ is negative for one polarisation and positive for another, and in both larger in size than ε₂. The loss matters least at 0.64 eV, where ε is −53 + 27i along a, −44 + 14i along b and 7.2 + 1.2i along c. Its lower end is set by the positive ε₁, and just beyond it ε is 3.7 + 4.0i along c. Its upper end is set by the negative ε₁, and just beyond it ε is −5.2 + 5.3i along a."]}, "run_times": {"this_property": ["r²SCAN+rVV10 single point with independent-particle optics (8 atoms, 240 k-points, 60-point k-mesh for the optics, 147 bands, k·p interpolation between the k-points): 56 s on 4 vCPUs (AMD EPYC)."]}}